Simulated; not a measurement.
{"formula": "VMo2Cr", "space_group": "Fm-3m", "property": "optical response and colour of a metal", "method": {"name": "r²SCAN", "program": "dft", "known_error": "In our tests on 21 metals, its reflectance near 633 nm missed the measured one by 4 percentage points in the median, but by 19 to 28 in copper, TiN and AuAl₂, and in an earlier test by 38 in VN."}, "notes": ["The spectrum is that of independent particles, without local fields or spin–orbit coupling. The free electrons' damping isn't calculated, but taken as 0.1 eV. The transitions between bands are smeared by 0.1 eV, and their lifetimes, which would smooth peaks and dips, are left out.", "A reflectance is a flat surface's at normal incidence, and the colour is that of its mirror reflection in daylight. They and ε are means over polarisations. The film is free-standing and has that mean ε, and the sunlight is AM1.5G. The sphere is far smaller than the wavelength, and a value for a range is a mean over photon energy. The dip is the lowest clear local minimum from 390 to 750 nm, and its place is only rough.", "The lowest plasmon is taken as the first energy at which ε₁ rises through zero with an ε₂ under 2, or under 5 if that zero is sharp. The strongest peak of energy loss can lie far higher. Over 8 eV ε₁ often grazes zero, so the plasmon can be many eV wide, and another zero could have counted. Its energy hasn't been tested against measurement.", "The remaining notes are on the crystal's structure and ground state.", "r²SCAN puts the magnetic metals Cr, Fe and Co too low in energy beside many of their compounds, so one that has been made can seem unstable, most of all where that element is among its competing phases."], "values": {"unscreened_plasma_energy_of_free_electrons_eV": 7.02, "lowest_plasmon_eV": 11.14, "interband_onset_eV": null, "reflectance_percent": {"450 nm": 59, "550 nm": 63, "633 nm": 60, "650 nm": 60}, "permittivity_at_633_nm": {"ε1": 2.3, "ε2": 33}, "dip_in_reflectance": {"wavelength_nm": 420, "reflectance_percent": 57}, "interband_ε2": {"0.5 eV": 59, "0.75 eV": 45, "1 eV": 48, "1.25 eV": 40, "1.5 eV": 33, "2 eV": 33, "3 eV": 25, "5 eV": 15}, "colour_CIELAB": {"L*": 83, "a*": -3, "b*": 3, "C*": 4}, "sunlight_absorbed_by_an_opaque_piece_percent": 33, "daylight_through_a_10_nm_film_percent": 12, "absorption_of_a_small_sphere_in_water_um2_per_um3": {"400 to 700 nm": 9.0, "700 to 1350 nm": 3.7}, "mean_interband_ε2_from_800_to_2500_nm": 44}, "structure": {"cell": {"a": 6.059}, "sites": [["V", "4a", 0, 0, 0], ["Mo", "8c", 0.25, 0.25, 0.25], ["Cr", "4b", 0.5, 0.5, 0.5]], "relaxed_in": "r²SCAN", "starting_structure": "a calculated one from the Alexandria database"}, "ground_state": {"method": "r²SCAN", "program": "dft", "energy_above_hull_meV_per_atom": 112, "magnetic_order": "none"}, "notes_on_the_results": {"notes": ["The mean ε₁ first rises through zero at 1.75 eV, but with an ε₂ of 32 that is too damped to count as a plasmon. The lowest zero that is sharp, or has little loss, is the plasmon at 11.14 eV.", "Up to 8 eV, the mean ε₂ of the transitions between bands has a local peak of 4.7 at 7.3 eV. It is already over 1 at 0.3 eV, the lowest energy that is looked at, so no onset is given. A clear window, in which it stays under 1 just above the plasmon, is looked for only where the plasmon lies under 5 eV.", "The absorption of a small sphere of it in water has no strong, clear peak between 0.5 and 5 eV, but rises to 22 μm² per μm³ by 5 eV. The sphere's plasmon needs ε₁ near −3.5 and a small ε₂."]}, "run_times": {"this_property": ["r²SCAN single point with independent-particle optics (4 atoms, 10×10×10 k-mesh, 66 bands, k·p interpolation between the k-points): 25 s on 4 vCPUs (Intel Xeon)."]}}